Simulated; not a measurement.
{"formula": "Ba12Cl5F19", "space_group": "P-62m", "property": "surface energy and band edges", "of": {"face": "(2 1 -3 0)", "terminations": ["F, with Ba at 0.68 Å, F at 0.79 Å, Ba (out of BaF) at 1.61 Å, half a plane of F at 1.73 Å, F (out of BaF2) at 1.99 Å, F at 2.08 Å, Cl (out of ClF) at 2.32 Å, Ba at 2.43 Å, BaF (out of Ba2F) at 2.84 Å, ClF at 3.38 Å, Ba (out of BaCl) at 3.68 Å and Cl at 3.86 Å beneath it as cut", "Cl (out of BaCl), with Ba (out of Ba2F) at 0.72 Å, F at 1.02 Å, F (out of ClF) at 1.32 Å, BaF (out of BaF2) at 1.74 Å, half a plane of F at 1.90 Å, F (out of BaF) at 2.13 Å, 2 Ba at 2.32 Å, F at 2.62 Å, F at 3.17 Å, BaF3 at 3.36 Å and BaCl at 3.75 Å beneath it as cut"]}, "method": {"name": "r²SCAN on a slab", "program": "dft"}, "notes": ["The cut isn't flat, but goes round some atoms.", "The cut breaks 8.8 Ba–Cl (3.32 to 3.35 Å) and 8.2 Ba–F (2.51 to 2.71 Å) bonds per nm², for the two new faces together.", "The slab's two sides differ, so its energy and stress are their means, and any pair of numbers is in the order of the terminations.", "The slab is bare and stoichiometric. A learned potential (PET-OMat) chose its cut and starting positions, from which r²SCAN relaxed it, with its middle held.", "The remaining notes are on the crystal's structure and ground state.", "The gap of a halide in r²SCAN is typically 25 to 35% too narrow, by our tests."], "caution": "Some of these results are doubtful; see the notes after them.", "structure": {"cell": {"a": 14.08, "c": 4.266}, "sites": [["Ba", "3f", 0.178, 0, 0], ["Ba", "3f", 0.6267, 0, 0], ["Ba", "6k", 0.1662, 0.4755, 0.5], ["Cl", "2c", "1/3", "2/3", 0], ["Cl", "3g", 0.8113, 0, 0.5], ["F", "1a", 0, 0, 0], ["F", "3f", 0.4386, 0, 0], ["F", "3g", 0.2797, 0, 0.5], ["F", "6j", 0.1823, 0.3759, 0], ["F", "6k", 0.1256, 0.6382, 0.5]], "relaxed_in": "r²SCAN", "starting_structure": "a calculated one from the Materials Project", "slab": {"atoms": 180, "thickness_A": 23.0, "surface_cell": {"a": 4.27, "b": 37.25, "gamma": 90.0}}}, "values": {"mean_surface_energy_J_per_m2": null, "ionisation_energy_eV": null, "electron_affinity_eV": null}, "ground_state": {"method": "r²SCAN", "program": "dft", "energy_above_hull_meV_per_atom": 5, "magnetic_order": "none"}, "notes_on_the_results": {"notes": ["More than 3.5 Å below the face, neighbouring atoms move 0.5 Å against each other as the slab relaxes, so it may no longer be a piece of this crystal. So its figures are unreliable, and none is given as a value."], "on_the_method": {"known_error": "None applies, since it gives no value."}}, "run_times": {"this_property": ["The learned potential PET-OMat, first guess at the structure, which DFT may not use (36 atoms): 8 s on 4 vCPUs (AMD EPYC).", "The learned potential PET-OMat, screening and relaxations of candidate slabs, 4 runs: from 1.8 min (at most 128 atoms, 1 face) to 4.5 min (at most 128 atoms, 7 faces) on 16 vCPUs, summing to 13 min.", "r²SCAN single point, 11 runs (cell with vacuum): from 14 s (72 atoms, 3 k-points) to 3.0 min (180 atoms, 5 k-points) on 16 vCPUs, summing to 11 min.", "r²SCAN single point, 6 runs (36 atoms): from 30 s (3 k-points, cell with vacuum) to 96 s (30 k-points) on 4 vCPUs (Intel Xeon), summing to 6.2 min.", "r²SCAN relaxation in a fixed cell, 8 runs (cell with vacuum): from 28 s (72 atoms, 4 k-points, 4 steps) to 5.7 min (180 atoms, 4 k-points, 7 steps) on 16 vCPUs, summing to 13 min.", "r²SCAN single point with band energies, 4 runs (cell with vacuum): from 92 s (108 atoms, 5 k-points, bands at 15 k-points) to 11 min (180 atoms, 5 k-points, bands at 15 k-points) on 16 vCPUs (AMD EPYC), summing to 16 min.", "r²SCAN single point with band energies (36 atoms, 20 k-points, bands at 1 k-point): 36 s on 4 vCPUs (Intel Xeon).", "HSE06 single point with band energies (36 atoms, 20 k-points, bands at 1 k-point): 60 s on 32 vCPUs (Intel Xeon).", "HSE06 single point, 3 runs (3 k-points, cell with vacuum): from 26 s (36 atoms) to 95 s (72 atoms) on 16 vCPUs (AMD EPYC), summing to 2.6 min.", "Together these used 16 vCPU-hours.", "These runs were for 4 cuts of its faces together."]}}